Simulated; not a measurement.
{"formula": "Ni4Se3S", "space_group": "Pmn2_1", "property": "magnetic ground state among collinear orders", "method": {"name": "r²SCAN", "program": "dft", "known_error": "On metals of V to Ni other than oxides and halides in our tests, it told rightly whether a magnet has a net moment or is an antiferromagnet in 82 of 96, made strong magnets' net moments 14% too large on average, and gave moments to 13 of 22 that have no magnetic order. Its competing phases and elements may have used any of our builds. Put on one zero, their energies agreed within 0.13 meV per atom in nine of ten, but about one magnetic run in fifty ended in another state."}, "structure": {"cell": {"a": 7.012, "b": 6.232, "c": 6}, "sites": [["Ni", "2a", 0, 0.0877, 0], ["Ni", "2a", 0, 0.8368, 0.406], ["Ni", "4b", 0.1923, 0.701, 1.0006], ["Se", "2a", 0, 0.2012, 0.3635], ["Se", "4b", 0.2215, 0.3449, 0.8633], ["S", "2a", 0, 0.8348, 0.7645]], "relaxed_in": "r²SCAN", "starting_structure": "a calculated one from the Alexandria database"}, "values": {"magnetic_order": "none", "kind_of_order_is_decided_in_this_method": true, "net_moment_μB_per_formula_unit": 0.0}, "ground_state": {"method": "r²SCAN", "program": "dft", "energy_above_hull_meV_per_atom": 54}, "notes_on_the_results": {"notes": ["No lower state came from starting with parallel or opposed spins. The relaxation ended with a net 0.21 μB in its cell of 16 atoms, which counts as only a trace, so the final run had no spin."]}}